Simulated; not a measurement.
{"formula": "Sr6AlMo3O14", "space_group": "C2", "property": "magnetic ordering temperature, exchange couplings and magnons", "method": {"name": "r²SCAN linear response, with a classical Monte Carlo", "program": "The DFT code and UppASD 6.0.2", "known_error": "On insulators it came within a fifth of the measured ordering temperature for 10 of 16 in our first test, but within a quarter for only 3 of 11 in a second, where it gave 0.5 to 5 times the measured one."}, "notes": ["The spins are turned slightly, with all the electrons free to relax, and the energy is mapped on E = −Σ J e·e over pairs of unit vectors, so a positive J favours parallel spins.", "The response is on a k-mesh of 54 points, with 492 empty bands and a smearing of 0.05 eV.", "Moments on 4d and 5d elements, here Mo, often shrink when they're turned far, which this model leaves out. Of the insulators on which we first tested this response against measurement, only one had such spins.", "The response leaves out the U with which the crystal was relaxed.", "The Curie–Weiss temperature is much rougher than an ordering temperature, and can have the wrong sign where couplings compete.", "A coupling's neighbours are the number of such pairs that an atom of its first site has, on average.", "An element's sites are numbered as they come in the structure.", "The remaining notes are on the crystal's structure and ground state.", "The gap in r²SCAN+U may be too narrow, but a U on Mo or W can also open a gap in a crystal that is really a metal.", "r²SCAN+U can choose the wrong magnetic order, or give one to a crystal that really has none.", "With a U, an order of the d orbitals can distort a crystal far more than it really does."], "caution": "Some of these results are doubtful; see the notes after them.", "structure": {"cell": {"a": 5.559, "b": 20.547, "c": 5.56, "beta": 90.8}, "sites": [["Sr", "2a", 0, 0, 0], ["Sr", "2a", 0, 0.176, 0], ["Sr", "2a", 0, 0.3741, 0], ["Sr", "2b", 0, 0.5006, 0.5], ["Sr", "2b", 0, 0.6764, 0.5], ["Sr", "2b", 0, 0.8695, 0.5], ["Al", "2a", 0, 0.5836, 0], ["Mo", "2a", 0, 0.7769, 0], ["Mo", "2b", 0, 0.0853, 0.5], ["Mo", "2b", 0, 0.2803, 0.5], ["O", "2a", 0, 0.4913, 0], ["O", "2a", 0, 0.6787, 0], ["O", "2a", 0, 0.8782, 0], ["O", "2b", 0, 0.1782, 0.5], ["O", "2b", 0, 0.3815, 0.5], ["O", "2b", 0, 0.9912, 0.5], ["O", "4c", 0.2082, 0.7772, 0.7164], ["O", "4c", 0.2235, 0.2784, 0.795], ["O", "4c", 0.2431, 0.5865, 0.2461], ["O", "4c", 0.2489, 0.586, 0.7561]], "relaxed_in": "r²SCAN+U (U = 2.7 eV on Mo)", "starting_structure": "a guess, made by putting other elements into another crystal's structure, and relaxing or resizing it with learned potentials"}, "values": {"neel_temperature_K": 265, "mean_field_temperature_K": 604, "curie_weiss_temperature_K": -135, "model_keeps_the_order": true, "magnon_bandwidth_meV": 348, "fastest_magnon_speed_km_per_s": 78, "mean_spins_with_what_they_induce_μB": {"Mo1": 1.0, "Mo2": 1.07, "Mo3": 2.09}, "chief_couplings": [{"pair": "Mo1–Mo3", "distance_Å": 3.9, "neighbours": 2, "spins": "parallel", "J_meV": 22.2}, {"pair": "Mo1–Mo3", "distance_Å": 3.96, "neighbours": 2, "spins": "opposed", "J_meV": -41.5}, {"pair": "Mo2–Mo3", "distance_Å": 4.01, "neighbours": 1, "spins": "parallel", "J_meV": 17.9}, {"pair": "Mo2–Mo3", "distance_Å": 6.85, "neighbours": 4, "spins": "opposed", "J_meV": 0.8}, {"pair": "Mo2–Mo3", "distance_Å": 6.85, "neighbours": 2, "spins": "half opposed", "J_meV": 0.0}, {"pair": "Mo2–Mo2", "distance_Å": 5.56, "neighbours": 4, "spins": "opposed", "J_meV": -8.1}, {"pair": "Mo3–Mo3", "distance_Å": 5.56, "neighbours": 4, "spins": "opposed", "J_meV": -9.3}, {"pair": "Mo1–Mo2", "distance_Å": 5.58, "neighbours": 2, "spins": "opposed", "J_meV": -4.8}, {"pair": "Mo1–Mo1", "distance_Å": 7.92, "neighbours": 2, "spins": "parallel", "J_meV": 7.5}]}, "ground_state": {"method": "r²SCAN+U", "program": "dft", "energy_above_hull_meV_per_atom": 4, "magnetic_order": "antiferromagnetic"}, "notes_on_the_results": {"notes": ["In this calculation it is an insulator, with a gap of 0.26 eV. That is judged on a k-mesh, between whose points so narrow a gap may close.", "All of one atom's couplings add up to: Mo1 +149, Mo2 +60.0, Mo3 +182 meV. In such a sum each counts as positive where it favours this order. The model fades them out between 7 and 14 Å, and each sum is of the faded ones, though the chief couplings are given whole. In the model, parallel spins lie 80 meV per spin above this order, with the structure held.", "This order isn't quite stable in the model, but cooling it in UppASD finds nothing that is lower by a thousandth of its energy.", "In one direction its order has next to no stiffness, since its layers or chains are hardly coupled or since couplings cancel, and a lone layer or chain of such spins never quite orders. So the Monte Carlo's figure is only an estimate: the temperature at which the order spreads across the finite sample that was simulated, or across one of its layers. Whether and where the real crystal orders would depend on its anisotropy and on quantum fluctuations, which are left out.", "The magnons are from linear spin-wave theory without anisotropy. The long waves' speed in the slowest direction couldn't be settled. The highest magnons lie above this calculation's gap of about 0.26 eV, though the theory assumes that they lie far below the electrons' own excitations. So their bandwidth may be far too high.", "With the same couplings, quantum spins that all had one S would have mean-field and Curie–Weiss temperatures (S + 1)/S times as large as these classical ones. But the model's moments differ in size, and if the real spins do too, no such factor holds.", "The remaining notes are on the crystal's structure and ground state.", "The crystal's relaxation began in space group Amm2 with 24 atoms in the primitive cell, and didn't keep that symmetry."]}, "run_times": {"this_property": ["r²SCAN single point (48 atoms, 32 k-points, spin-polarised, light settings): 1.9 min on 16 vCPUs (AMD EPYC).", "r²SCAN single point with exchange couplings (48 atoms, 54 k-points, spin-polarised): 37 min on 32 vCPUs (AMD EPYC).", "UppASD, classical Heisenberg Monte Carlo temperature scan with the model's ground state and spin waves (6 spins and 310 couplings per cell, supercells of some thousands of spins): 49 s on 16 vCPUs (AMD EPYC).", "Together these used 20 vCPU-hours."]}}